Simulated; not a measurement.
{"formula": "KAuO", "space_group": "I4/mmm", "property": "refractive index and optical absorption", "method": {"name": "r²SCAN with spin–orbit coupling, by independent particles, with the shift that would give HSE06's gap without the coupling, and without excitons, local fields or phonons", "program": "dft", "known_error": "In our tests it missed 15 measured gaps of compounds of Tl, Pb or Bi by 0.4 eV on average, mostly too low, and eight refractive indices were 4% too high."}, "notes": ["Each transition is smeared by 0.1 eV, which limits how well an onset is placed.", "The onsets share the error of HSE06's gap. In our tests on 150 semiconductors to which it gave 1 to 4 eV, HSE06 missed the measured gap by 0.3 eV on average, and was up to about 1 eV too narrow in ionic ones.", "The remaining notes are on the crystal's structure and ground state.", "In our tests on compounds of Rh, Ir, Pd, Pt or Au with oxygen or a halogen, the gap in r²SCAN was typically 30 to 50% narrower than HSE06's, which may itself be too wide."], "values": {"refractive_index_at_long_wavelengths": 2.03, "electronic_permittivity": 4.13, "refractive_index_at_589_nm": 2.13, "refractive_index_at_589_nm_by_polarisation": {"across c": 2.2, "along c": 1.97}, "birefringence_at_long_wavelengths": 0.184, "birefringence_at_589_nm": 0.229, "abbe_number": 13, "onset_of_direct_absorption_at_1_per_μm_eV": 3.08, "onset_above_band_gap_eV": 0.38, "onset_of_direct_absorption_at_10_per_μm_eV": 3.78, "direct_absorption_at_589_nm_per_μm": 0, "efficiency_of_an_ideal_solar_cell_0.5_μm_thick_by_direct_absorption_percent": 3.4}, "structure": {"cell": {"a": 9.723, "c": 5.499}, "sites": [["K", "8i", 0.3121, 0, 0], ["Au", "8h", 0.3468, 0.3468, 0], ["O", "8j", 0.2047, 0.5, 0]], "relaxed_in": "r²SCAN", "starting_structure": "a calculated one, made by putting other elements into a structure from the Materials Project or the Crystallography Open Database and relaxing it with the learned potential PET-OMat"}, "ground_state": {"method": "r²SCAN", "program": "dft", "energy_above_hull_meV_per_atom": 0, "magnetic_order": "none"}, "notes_on_the_results": {"notes": ["Every transition is moved up by 0.95 eV, which without the coupling would make the least direct gap 3.03 eV, as in HSE06. The coupling narrows r²SCAN's least direct gap by 0.08 eV, to 1.99 eV, which the shift makes 2.95 eV. It narrows r²SCAN's band gap by 0.07 eV, and the same change turns the 2.77 eV in HSE06 into 2.70 eV.", "Some polarisation reaches 1 per μm at 3.06 eV, and at 3.76 eV all of them do, a spread of 0.70 eV. By axis, it is first reached at 3.06 eV across c and 3.76 eV along c.", "Up to 10 eV, the mean ε₂, smoothed by 0.1 eV, has peaks of 5.6 at 5.7 eV and 4.1 at 8.0 eV.", "Sunlight (AM1.5G) offers 4.0 mA/cm² above the band gap of 2.70 eV, of which a film 500 nm thick on a mirror, with no reflection at its front, absorbs 1.5 by direct transitions. With only the radiative loss of a perfect absorber with that gap, a film's efficiency would be 3.4%.", "Without the coupling, by the same functional and shift, absorption would reach 1 per μm at 3.41 eV, which is 0.64 eV above its band gap of 2.77 eV; the spread between polarisations would be 0.60 eV; the index at 589 nm would be 2.10; the Abbe number would be 15.6; a film's efficiency would be 1.4%."]}, "run_times": {"this_property": ["r²SCAN single point (12 atoms, 45 k-points): 9 s on 4 vCPUs (Intel Xeon).", "HSE06 single point with band energies (12 atoms, 45 k-points, bands at 6 k-points): 15 s on 16 vCPUs (AMD EPYC).", "r²SCAN+SOC single point with band energies (12 atoms, 45 k-points, with a search for the band edges over many further k-points): 9 s on 16 vCPUs (AMD EPYC).", "r²SCAN+SOC single point with independent-particle optics (12 atoms, 81 k-points, 5,184-point k-mesh for the optics, 236 bands): 7.2 min on 16 vCPUs (AMD EPYC).", "r²SCAN single point with independent-particle optics (12 atoms, 81 k-points, 5,184-point k-mesh for the optics, 118 bands): 63 s on 16 vCPUs (AMD EPYC).", "r²SCAN single point with independent-particle optics (12 atoms, 81 k-points, 118 bands, k·p interpolation between the k-points): 47 s on 4 vCPUs (AMD EPYC).", "Together these used 2.4 vCPU-hours."]}}